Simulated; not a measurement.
{"formula": "MnCoZnGa", "space_group": "I-42m", "property": "magnetic moments under pressure", "method": {"name": "r²SCAN, from cells of slightly less and more volume with the shape and atoms relaxed, at 0 K", "program": "dft", "known_error": "In our tests of r²SCAN on three strongly magnetic metals, the net moment's fall with pressure was within 12% of the measured one in two of them, but three times too small in YFe₂, and in 29 crystals whose d ln m/d ln V was 1 or more, another meta-GGA found no magnetic order in half, and typically differed by a factor of two in the rest."}, "notes": ["The remaining notes are on the crystal's structure and ground state.", "r²SCAN puts the magnetic metals Cr, Fe and Co too low in energy beside many of their compounds, so one that has been made can seem unstable, most of all where that element is among its competing phases.", "r²SCAN can give a metal moments that are too large, or that the real one lacks, and can choose the wrong order."], "caution": "Some of these results are doubtful; see the notes after them.", "structure": {"cell": {"a": 6.01, "c": 11.38}, "sites": [["Mn", "4c", 0, 0.5, 0], ["Mn", "4e", 0, 0, 0.2377], ["Co", "2a", 0, 0, 0], ["Co", "2b", 0, 0, 0.5], ["Co", "4d", 0, 0.5, 0.25], ["Zn", "8i", 0.2435, 0.2435, 0.3745], ["Ga", "8i", 0.2435, 0.2435, 0.6258]], "relaxed_in": "r²SCAN", "starting_structure": "a calculated one from the Open Quantum Materials Database"}, "values": {"log_moment_slope_with_log_volume": 0.91, "hydrostatic_bulk_modulus_GPa": 123}, "ground_state": {"method": "r²SCAN", "program": "dft", "energy_above_hull_meV_per_atom": 77, "magnetic_order": "ferrimagnetic"}, "notes_on_the_results": {"notes": ["With 2% less and more volume (steps of 0.02 in ln V), and the shape and atoms relaxed, in the same magnetic order, the pressure changes by +2.56 and −2.35 GPa, which is a bulk modulus of 123 GPa. Each 1% of volume changes a by 0.39% and c by 0.23%.", "The integral of the spin density's size, which is 1.38 μB per atom, changes by −1.91% when squeezed and by +1.75% when stretched, so d ln m/d ln V is 0.91. The net moment changes by −0.053 and +0.050 μB per formula unit.", "Its elastic constants didn't settle whether the structure is mechanically stable, and these results are for it with its symmetry kept.", "The remaining notes are on the crystal's structure and ground state.", "The crystal's relaxation began in space group F-43m with 4 atoms in the primitive cell, and didn't keep that symmetry."]}, "run_times": {"this_property": ["r²SCAN relaxation in a fixed cell, 7 runs (16 atoms, 432 k-points, spin-polarised): from 37 s (1 step) to 3.4 min (4 steps) on 16 vCPUs, summing to 10 min."]}}